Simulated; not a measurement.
{"series": "Ti(CH3)Cl3* → Ti(CH2)Cl3* + H* on Al₃Ti(110)", "what_changes": "the layer that covers the face", "about": "These values are gathered from the members' own records, and the series may have further members that aren't given here. A pair of members is compared in the methods that have both. The methods disagree on it if two put it in opposite orders, each by more than any stated margin, and it's otherwise too close to tell if one is within that margin. Signs are counted likewise. A percentage is null where the mean size is within the margin. Agreement between methods doesn't show that they're right.", "quantities": [{"quantity": "the top above the free molecule, in eV", "methods_and_checks": ["Plane-wave PAW DFT. rev-vdW-DF2 made the structures and vibrations, from starts that learned potentials proposed, and r²SCAN+rVV10, optB88-vdW and RPBE are single points on those structures. optB88-vdW is close kin to rev-vdW-DF2, so their agreement shows little. RPBE has no dispersion, so it binds large fragments too weakly, to the slab and to each other. A star marks what is adsorbed. Energies are electronic, with no zero-point energy unless they say so. PET-MAD ran with D3 dispersion. A covered cell keeps its whole layer, and no barrier to getting through that is counted. Against 15 barriers of small molecules on Ru, Rh, Ir and NiAl, derived from measurements (three are those of functionals that match molecular beams, one of them RPBE), the mean absolute error was 0.41 eV (46% of the mean size) in rev-vdW-DF2, 0.50 (55%) in r²SCAN+rVV10, 0.35 (39%) in optB88-vdW and 0.16 (18%) in RPBE. On average rev-vdW-DF2 put the 7 from the gas 0.56 eV (77%) too low, the 5 splittings on the surface 0.29 eV (31%) too low and the 3 recombinations 0.28 eV (22%) too high. In rev-vdW-DF2, 29 differences between them of over 0.2 eV (0.87 on average) were 58% off, and 86% had the right sign. So rev-vdW-DF2 missed our pass mark (0.2 eV and 25%, with differences under 50% off and 85% right in sign). RPBE met it. Trends between faces are barely tested. No measured case had a halogen, a precursor or a large ligand, or was on Mo or a silicide. That check is of clean faces. Among spectators only two values were checked, water's binding among O on Ru and CO's barrier to burning among O on Rh (with 0.44 of a layer, against the measured 0.5), and the mean absolute error was 0.18 eV (20% of the mean size) in rev-vdW-DF2, 0.33 (37%) in r²SCAN+rVV10, 0.18 (21%) in optB88-vdW and 0.27 (30%) in RPBE. These are too few for a pass."], "members": [{"member": "none", "rev-vdW-DF2": -0.94, "r²SCAN+rVV10": -1.0, "optB88-vdW": -0.94, "RPBE": 0.41}, {"member": "Al*, 24 in the cell, or 17.1 a nm²", "note": "Its own record lists doubts.", "rev-vdW-DF2": -0.17, "r²SCAN+rVV10": -0.28, "optB88-vdW": -0.19, "RPBE": 1.04}, {"member": "Ti*, 25 in the cell, or 17.9 a nm²", "note": "Its own record lists doubts. ", "rev-vdW-DF2": -6.09, "r²SCAN+rVV10": -6.61, "optB88-vdW": -6.0, "RPBE": -4.34}], "agreement": {"margin": 0.05, "all methods but RPBE": {"on_each_member's_sign": {"agree": 3, "disagree": 0}, "on_each_pair's_order": {"agree": 3, "disagree": 0}}, "all methods": {"on_each_member's_sign": {"agree": 1, "disagree": 2}, "on_each_pair's_order": {"agree": 3, "disagree": 0}}, "r²SCAN+rVV10 against rev-vdW-DF2": {"on_each_member's_sign": {"agree": 3, "disagree": 0}, "on_each_pair's_order": {"agree": 3, "disagree": 0}, "mean_difference": -0.23, "mean_absolute_difference_as_percent_of_the_mean_size": 9.6, "mean_absolute_difference_in_changes_between_members_as_percent_of_their_mean_size": 7.8}, "optB88-vdW against rev-vdW-DF2": {"on_each_member's_sign": {"agree": 3, "disagree": 0}, "on_each_pair's_order": {"agree": 3, "disagree": 0}, "mean_difference": 0.0233, "mean_absolute_difference_as_percent_of_the_mean_size": 1.5, "mean_absolute_difference_in_changes_between_members_as_percent_of_their_mean_size": 1.9}, "RPBE against rev-vdW-DF2": {"on_each_member's_sign": {"agree": 1, "disagree": 2}, "on_each_pair's_order": {"agree": 3, "disagree": 0}, "mean_difference": 1.44, "mean_absolute_difference_as_percent_of_the_mean_size": 59.9, "mean_absolute_difference_in_changes_between_members_as_percent_of_their_mean_size": 9.1}}}]}